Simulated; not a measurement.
{"formula": "AgCuInGaTe4", "space_group": "I-4", "property": "self-trapping of a carrier as a small polaron", "of": {"carrier": "electron"}, "method": {"name": "r²SCAN+rVV10 supercell at one k-point, searched from several distortions in PBEsol, with the carrier's self-interaction avoided by taking its energy from an orbital of the distorted, neutral cell and its forces from a run with a twentieth of it", "program": "VASP 6.6.1, with our DFT code for the permittivities", "known_error": "In 34 cases in oxides and halides, of which only three were free holes, it agreed with measurement on whether a carrier traps itself."}, "notes": ["A starting distortion around a single atom was calculated for In, and for no other element.", "Only a few of the crystal's bonds and sites were distorted, so a trap elsewhere isn't ruled out.", "The values leave out spin–orbit coupling.", "The remaining notes are on the crystal's structure and ground state.", "r²SCAN+rVV10 puts Cu's and Ag's filled d levels too high, so such a compound's gap is typically 0.6 to 1.1 eV too narrow, and can close.", "With spin–orbit coupling a gap in r²SCAN+rVV10 is usually too narrow, so it needn't be nearer the real one than the gap without."], "structure": {"cell": {"a": 6.256, "c": 12.25}, "sites": [["Ag", "2a", 0, 0, 0], ["Cu", "2c", 0, 0.5, 0.25], ["In", "2d", 0, 0.5, 0.75], ["Ga", "2b", 0, 0, 0.5], ["Te", "8g", 0.2241, 0.2581, 0.3744]], "relaxed_in": "r²SCAN+rVV10", "starting_structure": "a calculated one from the Materials Project"}, "values": {"trapping_energy_eV": 0.0}, "ground_state": {"method": "r²SCAN+rVV10", "program": "our DFT code", "energy_above_hull_meV_per_atom": 5, "magnetic_order": "none"}, "notes_on_the_results": {"notes": ["The supercell has 48 atoms, and its images lie 11.6 Å apart. In that cell, at one mean-value k-point, away from Γ, VASP relaxed one starting distortion with PBEsol, in which it never bound the electron, and then that one with r²SCAN+rVV10. In r²SCAN+rVV10, at that k-point, the undistorted cell's lowest empty orbital is 51% on Te, 36% on In and 9% on Cu, counting only what lies within spheres about the atoms, which would miss much of it if it is s-like.", "No self-trapped electron was found. From the likeliest starting structure it spread too far to count as localised in both functionals, even when the forces that it exerts on the atoms were artificially increased. So the trapping energy is given as 0. A large polaron, wider than the cell, isn't ruled out."]}, "run_times": {"this_property": ["Our DFT code, r²SCAN single point, 2 runs (8 atoms): 13 s (36 k-points) and 27 s (144 k-points) on 4 vCPUs (Intel Xeon Platinum 8488C).", "Our DFT code, r²SCAN single point with band energies, 2 runs (8 atoms, 5×5×5 k-mesh): 14 s (bands at 3 k-points) and 40 s (bands at 80 k-points) on 4 vCPUs (Intel Xeon).", "Our DFT code, r²SCAN DFPT Γ-point phonons, permittivity and Born charges with their ground state (8 atoms, 144 k-points, further k-points of its own for the field's response): 2.8 min on 16 vCPUs (Intel Xeon).", "pydefect, finite-size charge corrections: 3 s on 4 vCPUs (AMD EPYC)."]}}